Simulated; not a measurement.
{"formula": "Nd3Au3Sb4", "space_group": "I-43d", "property": "orbital make-up of the electronic states", "method": {"name": "r²SCAN+rVV10, with Löwdin's projections of the states", "program": "our DFT code", "known_error": "In our tests on 61 crystals, our DFT code and VASP agreed within 0.05 eV on a centre and 1 point on a share nine times in ten, but another choice of orbitals often changes a share by 10 to 60% of itself, and typically moves a centre by 0.1 eV, or by 0.3 for an early metal's d and 0.7 for a metal's p."}, "notes": ["Our DFT code projects the states on free atoms' orbitals, made orthogonal by Löwdin's method, and our own script averages over energy, so counts and shares are approximate.", "A shell's centre is the mean energy of the middle 80% of its filled states, over all its element's atoms, and its marks are the means around their 10% and 90% points. Its count includes its share of the bonds, so a formally empty shell has one too.", "Energies are from the valence-band top, and states are counted down to −12 eV, or −17 for Nd 5d, Sb 5s and Sb 5p. A shell may have gaps between its marks, so its centre is a mean and needn't be a level. Weight in a distant band can pull a mark far out, and the centre too.", "The shares of the highest filled and the lowest empty state are means over any states that are degenerate with them. Those within 0.3 eV can differ, since a flatter band nearby can outweigh that state.", "The rest of the states lies in shells that aren't named, such as most elements' outer s, or in no orbital, as between the atoms. Most metals' empty p shells aren't projected on, so their neighbours' counts and shares take in part of that weight.", "The d shell of Nd is wide enough to take in part of the neighbours' states, so its weight in the filled states can be too high.", "These states are calculated without spin–orbit coupling, which would split Au 5d and Sb 5p.", "The remaining notes are on the crystal's structure and ground state.", "Nd is calculated as trivalent, with its 4f electrons held in the core, so their moment and levels are left out. Its PAW file is pslibrary's, regenerated with an added f projector that was set by agreement with VASP.", "Without spin–orbit coupling, a narrow gap in r²SCAN+rVV10 of a compound of Sb, Te, Hg or Tl can be too wide as well as too narrow.", "With spin–orbit coupling a gap in r²SCAN+rVV10 is usually too narrow, so it needn't be nearer the real one than the gap without.", "The ground state's values with spin–orbit coupling are our DFT code's without it, plus the changes that VASP finds in r²SCAN, since our DFT code can't add it with our PAW files that hold 4f electrons in the core."], "caution": "The crystal's structure or ground state is in some doubt; see the notes after the results.", "structure": {"cell": {"a": 10.028}, "sites": [["Nd", "12a", 0.375, 0, 0.25], ["Au", "12b", 0.875, 0, 0.25], ["Sb", "16c", 0.0857, 0.0857, 0.0857]], "relaxed_in": "r²SCAN+rVV10", "starting_structure": "a calculated one from the Open Quantum Materials Database"}, "values": {"filled_shells": {"Nd 5d": {"electrons_per_atom": 2.2, "centre_eV": -2.51, "lower_mark_eV": null, "upper_mark_eV": -0.4}, "Au 5d": {"electrons_per_atom": 9.6, "centre_eV": -5.06, "lower_mark_eV": -5.8, "upper_mark_eV": -3.7}, "Sb 5s": {"electrons_per_atom": 1.6, "centre_eV": -9.13, "lower_mark_eV": -10.3, "upper_mark_eV": -3.7}, "Sb 5p": {"electrons_per_atom": 3.7, "centre_eV": -2.48, "lower_mark_eV": -5.7, "upper_mark_eV": -0.4}}, "shares_within_0.3_eV_of_the_valence_band_top_percent": {"Sb 5p": 58, "Nd 5d": 27, "Au 5d": 6, "Sb 5s": 1, "the rest": 8}, "shares_within_0.3_eV_of_the_conduction_band_bottom_percent": {"Nd 5d": 48, "Sb 5p": 25, "Au 5d": 9, "Sb 5s": 3, "the rest": 16}, "shares_of_the_highest_filled_state_percent": {"Sb 5p": 60, "Nd 5d": 27, "Au 5d": 3, "Sb 5s": 1, "the rest": 8}, "shares_of_the_lowest_empty_state_percent": {"Nd 5d": 52, "Sb 5p": 23, "Au 5d": 11, "the rest": 14}}, "ground_state": {"method": "r²SCAN+rVV10", "program": "our DFT code", "energy_above_hull_meV_per_atom": 0, "magnetic_order_without_4f_moments": "none"}, "notes_on_the_results": {"notes": ["Part of Nd 5d lies far down, among the s bands, which pull its lower mark down to −7.3 eV, so that isn't given as a value.", "The remaining notes are on the crystal's structure and ground state.", "The ground state's band edges weren't searched for again with spin–orbit coupling, so its gap with that may be too wide."]}, "run_times": {"this_property": ["Our DFT code, r²SCAN+rVV10 single point with density of states (20 atoms, 4×4×4 k-mesh, 8×8×8 k-mesh for the density of states): 42 s on 16 vCPUs (AMD EPYC)."]}}